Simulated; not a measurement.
{"formula": "Sr2MgAg4Al3", "space_group": "P-4m2", "property": "electric field gradients and quadrupole couplings", "method": {"name": "r²SCAN", "program": "dft", "known_error": "In our tests on 74 crystals, 83 quadrupole couplings of various elements lay typically 10% from the measured ones, and within 25% four times in five, though small ones can be far off."}, "notes": ["The gradients are for atoms at rest. Vzz is the tensor's principal value of largest size. A coupling is the size of eQVzz/h, for the isotope's tabulated quadrupole moment Q (Stone, IAEA, INDC(NDS)-0833, 2021). A site's number counts its element's sites in the structure's order."], "caution": "Some of these results are doubtful; see the notes after them.", "values": {"sites": {"Sr": {"Vzz_1e21_V_per_m2": 1.6, "asymmetry": 0.29, "isotope": "87Sr", "quadrupole_coupling_size_MHz": 11.8, "highest_NQR_line_MHz": 1.95}, "Mg": {"Vzz_1e21_V_per_m2": 0.79, "asymmetry": 0.0, "isotope": "25Mg", "quadrupole_coupling_size_MHz": 3.78, "highest_NQR_line_MHz": 1.13}, "Ag1": {"Vzz_1e21_V_per_m2": 2.74, "asymmetry": 0.0}, "Ag2": {"Vzz_1e21_V_per_m2": 3.21, "asymmetry": 0.0}, "Ag3": {"Vzz_1e21_V_per_m2": 6.8, "asymmetry": 0.18}, "Al1": {"Vzz_1e21_V_per_m2": -0.44, "asymmetry": 0.0, "Vzz_axis": "along c", "isotope": "27Al", "quadrupole_coupling_size_MHz": 1.57, "highest_NQR_line_MHz": 0.472}, "Al2": {"Vzz_1e21_V_per_m2": 0.12, "asymmetry": 0.49, "Vzz_axis": "along c (towards a neighbouring Ag)", "isotope": "27Al", "quadrupole_coupling_size_MHz": 0.428, "highest_NQR_line_MHz": 0.123}}}, "structure": {"cell": {"a": 4.561, "c": 10.92}, "sites": [["Sr", "2g", 0, 0.5, 0.2585], ["Mg", "1a", 0, 0, 0], ["Ag", "1c", 0.5, 0.5, 0.5], ["Ag", "1d", 0, 0, 0.5], ["Ag", "2g", 0, 0.5, 0.8609], ["Al", "1b", 0.5, 0.5, 0], ["Al", "2g", 0, 0.5, 0.6205]], "relaxed_in": "r²SCAN", "starting_structure": "a calculated one from the Alexandria database"}, "ground_state": {"method": "r²SCAN", "program": "dft", "energy_above_hull_meV_per_atom": 38, "magnetic_order": "none"}, "notes_on_the_results": {"notes": ["At Al2, a coarser mesh of k-points changes the gradient by 15%.", "By Löwdin's projections, Al1's p orbital along the axis of Vzz holds 0.91 electrons, and the two across it 0.95 each on average; Al2's p orbital along the axis of Vzz holds 0.84 electrons, and the two across it 0.86 each on average. These counts move charge from anions to cations, so they compare only between sites with like neighbours, and to about 0.03 electron. In our tests an imbalance of under 0.2 electron followed the gradient poorly.", "At Sr, Mg, Ag1, Ag2 and Ag3, a coarser mesh of k-points may change the gradient by up to a quarter, or by 0.04 × 10²¹ V/m² where it is small."]}, "run_times": {"this_property": ["r²SCAN single point with electric field gradients (10 atoms, 1,690 k-points): 19 s on 16 vCPUs (AMD EPYC).", "r²SCAN single point with electric field gradients (10 atoms, 784 k-points): 38 s on 4 vCPUs (AMD EPYC).", "r²SCAN single point (10 atoms, 384 k-points): 33 s on 4 vCPUs (AMD EPYC).", "Together these used 9.8 vCPU-minutes."]}}